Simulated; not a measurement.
{"material": "amorphous SiO₂/largely crystalline HfO₂ with an oxide layer of 75% Y and 25% Ta", "family": "dipole layers between amorphous silica and largely crystalline hafnia", "design": {"dopant": "Y", "codopant": "Ta", "share": 25}, "added_cations_1e14_per_cm2": {"Ta": 1.81, "Y": 5.44}, "method": "Learned potentials made this structure. NEP89 quenched the two films, and PET-MAD relaxed them, and then, with every mass set to 25 u, melted the middle of the stack at 5000 K, held it at 3200 K for 4.5 ps, cooled it to 1400 K in 9 ps and then to 100 K, and relaxed it. r²SCAN at 500 eV (PAW, Γ point, dipole correction) then relaxed it for up to 12 steps, towards 0.12 eV/Å. Atoms tagged 0 stayed where the potentials put them, and those tagged 2 moved as one body. The undoped stacks' and crystalline oxides' values were calculated beforehand in the DFT code, with the same PAW files. A threshold shift is the vacuum step of a blank, which is the same stack with a layer of HfO₂, less this stack's.", "check_against_measurements": "This method missed its check: for six elements, differences between mean shifts were 0.32 V off, where 0.25 was allowed and predicting no change gives 0.44. That supports a large change's direction, and not its size. The other quantities are unchecked. Measured with Y alone, in other stacks: −0.14 V for 0.1 nm of its oxide, and −0.22 V for 0.7 nm (Zheng et al., IEEE Transactions on Electron Devices, 2022).", "limits": "There is no silicon channel, gate metal or fixed charge, and the layer was put at the interface by hand. The potentials have no explicit long-range electrostatics. PET-MAD's energies favour large dipoles more than r²SCAN's do, so it probably exaggerates differences between layers. The slab's free faces can set its gap. The melt's height is fixed by an assumed volume for each oxide, which the added thickness mostly repeats.", "note": "This is one small glass. Its step scatters from glass to glass by 0.6 to 1.2 V, depending on the layer, so only the mean of many is a prediction. A state's shares are as the DFT code divides it among the atoms, and another division would give other shares.", "zero_of_the_shifts": "The blank only adds HfO₂ to HfO₂, which should shift nothing, yet its vacuum step lies 0.26 ± 0.05 V from that of the stack with no layer, for an unknown cause. So the zero of these shifts is unsure by about that much, and those from the blank were mostly more negative than the measured ones. This layer's mean shift is negative from the blank and positive from the stack with no layer, so the calculation doesn't show which way it moves a threshold.", "threshold_shift_of_all_cells_V": {"mean": -0.205, "standard_error": 0.072, "cells": 128, "mean_from_the_stack_with_no_layer": 0.06}, "r2SCAN": {"vacuum_step_hafnia_less_silica_eV": -1.172, "slab_gap_eV": 3.932, "highest_filled_state_shares": {"O": 0.93, "Si": 0.0, "Hf": 0.04, "Y": 0.02, "Ta": 0.0}, "lowest_empty_state_shares": {"O": 0.39, "Si": 0.0, "Hf": 0.58, "Y": 0.01, "Ta": 0.02}, "threshold_shift_V": 0.001, "largest_force_left_eV_per_angstrom": 0.046, "dopants": {"Ta": {"effective_coordination_number": 4.74, "oxygen_bond_angstrom": 1.919, "share_of_its_oxygens_on_Si": 0.0, "share_of_its_oxygens_on_Hf": 0.7}, "Y": {"effective_coordination_number": 5.09, "oxygen_bond_angstrom": 2.269, "share_of_its_oxygens_on_Si": 0.56, "share_of_its_oxygens_on_Hf": 0.4}}, "Si_O_Si_bridges": 42, "oxygens_on_one_Si": 13, "O_O_bonds": 0}, "structure_from_the_learned_potentials": {"cell_angstrom": [10.5, 10.5, 29.0], "elements": "O O O O O Si Si O O O O O O O Si O O Si O O O Si Si Si Si O O Si O O O Si O Si O O O O O O O Si O O O Si O Si O O Si Si O O Si O Si O O Si Si O O O Si O Si O O Si O Si Hf Hf Hf Hf Hf O O O O Hf O O Hf O Hf Hf Hf O O O O Hf O Hf O O O O O O O O O O O O O O O Hf Hf O Hf O Hf O O O Hf O Hf O O O O Hf O Hf O Hf Hf Hf O O O O O O O O O Hf O O Y Ta O Y O Y O O O O O O O Ta O Y Y Y O O", "tags": "1110111100111110000111101000101100000110110110000100000100101100011000012121212121222121221112221112222122112112122122121111221111112122122122111111111111111111111111", "positions_angstrom": [[3.819, 3.329, 14.307], [2.488, 8.246, 10.595], [2.211, 4.496, 9.859], [6.349, 4.383, 5.625], [7.095, 6.63, 9.473], [1.841, 8.533, 12.069], [2.983, 3.366, 10.701], [2.645, 8.155, 13.37], [3.03, 7.819, 5.978], [0.044, 4.913, 8.356], [10.451, 0.256, 9.848], [8.081, 2.6, 12.023], [6.967, 8.944, 9.247], [5.758, 2.859, 16.159], [6.03, 7.158, 17.351], [4.617, 9.996, 6.146], [5.6, 1.878, 5.632], [1.66, 4.864, 8.412], [2.139, 3.711, 7.38], [10.233, 0.107, 14.846], [8.0, 7.681, 11.815], [6.589, 2.215, 11.551], [2.494, 9.2, 9.267], [7.954, 4.515, 5.89], [4.639, 4.172, 13.164], [3.749, 8.804, 8.327], [10.024, 2.492, 7.311], [2.183, 3.877, 5.759], [6.548, 2.538, 9.949], [4.959, 3.397, 7.705], [2.44, 0.222, 9.84], [9.547, 2.892, 11.416], [3.728, 3.622, 5.329], [8.817, 10.15, 6.026], [9.662, 0.844, 5.294], [1.021, 2.878, 5.164], [1.15, 9.013, 8.324], [6.162, 0.676, 11.863], [5.3, 5.586, 13.475], [2.187, 6.271, 7.817], [10.343, 1.502, 11.865], [6.092, 10.259, 13.247], [5.723, 0.973, 8.104], [9.416, 8.4, 9.726], [0.361, 7.86, 12.166], [6.803, 7.678, 8.177], [1.872, 5.429, 5.35], [10.202, 9.527, 8.808], [5.679, 7.827, 7.008], [5.643, 3.189, 12.39], [5.149, 3.364, 6.077], [10.038, 2.383, 5.684], [9.385, 9.998, 7.527], [8.171, 4.303, 7.505], [5.798, 0.552, 6.522], [4.068, 2.551, 9.877], [9.48, 3.697, 8.253], [8.848, 3.365, 5.144], [1.394, 10.152, 12.11], [4.233, 8.568, 6.813], [7.911, 7.908, 10.218], [9.389, 3.148, 9.796], [7.244, 10.468, 6.143], [8.555, 5.945, 5.373], [9.135, 7.288, 6.092], [3.333, 4.204, 12.068], [5.342, 2.349, 8.89], [8.223, 7.359, 7.451], [0.26, 7.228, 6.27], [1.817, 6.752, 6.306], [8.934, 8.699, 5.291], [1.189, 0.755, 10.87], [0.923, 1.359, 23.42], [5.15, 5.11, 19.718], [3.518, 3.11, 22.335], [10.419, 8.089, 19.639], [8.766, 6.61, 22.312], [3.704, 2.988, 20.251], [2.401, 4.858, 22.04], [3.496, 4.888, 18.305], [7.646, 4.86, 22.027], [0.492, 1.411, 16.386], [4.888, 3.114, 23.809], [7.331, 10.104, 23.845], [6.183, 1.358, 23.431], [9.366, 10.09, 19.989], [3.519, 6.611, 22.332], [7.876, 10.141, 18.405], [8.764, 10.109, 22.311], [2.075, 3.107, 23.856], [5.195, 0.595, 14.313], [8.193, 9.857, 16.409], [1.429, 1.218, 18.563], [6.183, 4.859, 23.429], [10.133, 3.109, 23.787], [0.927, 4.857, 23.422], [3.894, 10.176, 19.87], [7.624, 9.903, 13.577], [9.655, 8.327, 17.857], [4.928, 1.366, 21.85], [4.928, 8.36, 21.848], [7.332, 6.61, 23.843], [2.074, 6.61, 23.849], [4.586, 7.719, 18.052], [7.647, 8.359, 22.024], [10.175, 1.363, 21.83], [6.11, 3.332, 19.498], [1.82, 8.596, 19.072], [10.176, 8.363, 21.832], [0.848, 6.203, 19.067], [6.211, 5.601, 17.799], [6.184, 8.357, 23.427], [9.936, 4.848, 19.641], [7.331, 3.111, 23.845], [0.927, 8.36, 23.42], [3.708, 6.689, 20.224], [3.516, 10.113, 22.332], [4.887, 10.113, 23.804], [6.488, 10.102, 20.034], [2.072, 10.11, 23.853], [2.716, 10.195, 18.115], [6.299, 6.612, 20.252], [5.243, 1.406, 19.648], [3.868, 1.697, 17.971], [10.134, 6.611, 23.786], [4.887, 6.611, 23.808], [8.897, 3.083, 20.153], [5.461, 8.335, 19.876], [9.552, 7.983, 14.545], [2.66, 6.777, 18.301], [1.095, 3.429, 17.051], [2.513, 3.157, 18.609], [8.764, 3.11, 22.312], [10.228, 1.6, 19.708], [2.4, 1.362, 22.037], [10.175, 4.858, 21.834], [0.893, 3.371, 19.814], [2.402, 8.363, 22.039], [4.926, 4.864, 21.849], [0.996, 4.92, 14.638], [10.131, 10.115, 23.786], [7.647, 1.359, 22.034], [0.968, 9.947, 16.852], [4.31, 1.698, 15.667], [5.925, 7.454, 15.772], [3.779, 10.158, 16.446], [9.606, 9.748, 12.874], [10.135, 4.421, 15.954], [9.108, 6.616, 20.213], [1.675, 3.06, 13.573], [9.335, 1.346, 17.927], [10.237, 6.1, 13.264], [6.916, 8.274, 18.205], [1.998, 2.216, 11.304], [6.64, 1.179, 18.157], [2.482, 7.301, 16.458], [8.897, 5.406, 14.916], [10.316, 4.103, 12.192], [5.375, 8.779, 13.244], [9.818, 9.1, 16.043], [9.213, 4.586, 17.705], [3.825, 8.394, 15.121], [6.756, 7.212, 13.703], [7.18, 3.303, 17.594], [9.778, 2.742, 15.307], [2.138, 1.694, 15.274]]}, "structure_after_r2SCAN": {"cell_angstrom": [10.5, 10.5, 29.0], "elements": "O O O O O Si Si O O O O O O O Si O O Si O O O Si Si Si Si O O Si O O O Si O Si O O O O O O O Si O O O Si O Si O O Si Si O O Si O Si O O Si Si O O O Si O Si O O Si O Si Hf Hf Hf Hf Hf O O O O Hf O O Hf O Hf Hf Hf O O O O Hf O Hf O O O O O O O O O O O O O O O Hf Hf O Hf O Hf O O O Hf O Hf O O O O Hf O Hf O Hf Hf Hf O O O O O O O O O Hf O O Y Ta O Y O Y O O O O O O O Ta O Y Y Y O O", "tags": "1110111100111110000111101000101100000110110110000100000100101100011000012121212121222121221112221112222122112112122122121111221111112122122122111111111111111111111111", "positions_angstrom": [[3.705, 3.417, 14.145], [2.502, 8.328, 10.572], [2.209, 4.509, 9.844], [6.349, 4.383, 5.625], [7.068, 6.556, 9.396], [1.802, 8.63, 12.014], [3.04, 3.401, 10.649], [2.498, 8.014, 13.273], [3.03, 7.819, 5.978], [0.044, 4.913, 8.356], [10.433, 0.163, 9.974], [8.09, 2.402, 11.956], [6.975, 8.884, 9.301], [5.611, 2.967, 15.882], [5.824, 7.204, 17.111], [4.617, 9.996, 6.146], [5.6, 1.878, 5.632], [1.66, 4.864, 8.412], [2.139, 3.711, 7.38], [9.881, 0.34, 14.561], [8.09, 7.369, 11.715], [6.549, 2.242, 11.493], [2.496, 9.251, 9.24], [7.954, 4.515, 5.89], [4.648, 4.245, 13.082], [3.749, 8.804, 8.327], [10.024, 2.492, 7.311], [2.183, 3.877, 5.759], [6.558, 2.644, 9.908], [4.959, 3.397, 7.705], [2.417, 0.301, 9.746], [9.507, 2.91, 11.361], [3.728, 3.622, 5.329], [8.817, 10.15, 6.026], [9.662, 0.844, 5.294], [1.021, 2.878, 5.164], [1.15, 9.013, 8.324], [5.959, 0.744, 11.68], [5.266, 5.662, 13.407], [2.187, 6.271, 7.817], [10.425, 1.61, 11.827], [5.951, 10.271, 13.031], [5.723, 0.973, 8.104], [9.41, 8.343, 9.654], [0.253, 8.147, 11.979], [6.803, 7.678, 8.177], [1.872, 5.429, 5.35], [10.202, 9.527, 8.808], [5.679, 7.827, 7.008], [5.732, 3.273, 12.396], [5.149, 3.364, 6.077], [10.038, 2.383, 5.684], [9.385, 9.998, 7.527], [8.171, 4.303, 7.505], [5.798, 0.552, 6.522], [4.079, 2.522, 9.843], [9.48, 3.697, 8.253], [8.848, 3.365, 5.144], [1.544, 10.278, 12.129], [4.233, 8.568, 6.813], [7.946, 7.772, 10.162], [9.347, 3.096, 9.748], [7.244, 10.468, 6.143], [8.555, 5.945, 5.373], [9.135, 7.288, 6.092], [3.434, 4.318, 11.922], [5.358, 2.357, 8.874], [8.223, 7.359, 7.451], [0.26, 7.228, 6.27], [1.817, 6.752, 6.306], [8.934, 8.699, 5.291], [1.259, 0.821, 10.867], [0.538, 1.538, 23.04], [4.795, 5.225, 19.354], [3.132, 3.288, 21.956], [10.085, 8.264, 19.307], [8.381, 6.788, 21.932], [3.328, 3.179, 19.878], [2.016, 5.037, 21.66], [3.159, 5.058, 17.935], [7.261, 5.039, 21.648], [0.192, 1.627, 16.043], [4.503, 3.292, 23.429], [6.945, 10.282, 23.466], [5.797, 1.536, 23.052], [9.008, 10.286, 19.636], [3.133, 6.79, 21.953], [7.529, 10.253, 18.069], [8.379, 10.288, 21.931], [1.69, 3.286, 23.477], [5.179, 0.648, 14.16], [7.797, 9.99, 16.058], [1.096, 1.41, 18.206], [5.798, 5.038, 23.049], [9.748, 3.288, 23.407], [0.542, 5.035, 23.042], [3.521, 10.337, 19.51], [7.502, 9.825, 13.155], [9.306, 8.584, 17.552], [4.542, 1.544, 21.47], [4.543, 8.538, 21.469], [6.946, 6.788, 23.463], [1.688, 6.788, 23.469], [4.333, 7.734, 17.691], [7.262, 8.537, 21.645], [9.79, 1.541, 21.451], [5.756, 3.443, 19.206], [1.475, 8.775, 18.756], [9.79, 8.542, 21.452], [0.482, 6.388, 18.678], [5.986, 5.651, 17.547], [5.799, 8.535, 23.047], [9.591, 5.037, 19.259], [6.946, 3.289, 23.465], [0.542, 8.539, 23.04], [3.343, 6.868, 19.862], [3.131, 10.291, 21.952], [4.502, 10.291, 23.424], [6.129, 10.237, 19.699], [1.687, 10.288, 23.473], [2.354, 10.343, 17.74], [5.912, 6.748, 19.945], [4.888, 1.538, 19.296], [3.55, 1.868, 17.609], [9.749, 6.789, 23.407], [4.502, 6.79, 23.429], [8.529, 3.265, 19.739], [5.105, 8.47, 19.528], [9.376, 8.127, 14.31], [2.315, 6.948, 17.986], [0.764, 3.644, 16.691], [2.17, 3.327, 18.228], [8.379, 3.289, 21.932], [9.884, 1.791, 19.331], [2.014, 1.54, 21.657], [9.79, 5.036, 21.454], [0.537, 3.559, 19.428], [2.017, 8.542, 21.659], [4.54, 5.043, 21.47], [0.737, 5.199, 14.392], [9.746, 10.294, 23.406], [7.261, 1.537, 21.654], [0.641, 10.144, 16.519], [4.178, 1.781, 15.438], [5.802, 7.519, 15.544], [3.57, 10.258, 16.184], [9.53, 10.006, 12.568], [9.815, 4.643, 15.562], [8.753, 6.793, 19.837], [1.548, 3.308, 13.441], [8.998, 1.556, 17.541], [9.995, 6.338, 12.89], [6.646, 8.364, 17.956], [2.048, 2.285, 11.279], [6.295, 1.29, 17.836], [2.156, 7.595, 16.199], [8.58, 5.613, 14.489], [10.2, 4.203, 12.037], [5.213, 8.816, 13.062], [9.48, 9.316, 15.732], [8.898, 4.777, 17.314], [3.726, 8.448, 14.942], [6.718, 7.262, 13.569], [6.972, 3.384, 17.376], [9.586, 2.962, 14.856], [1.915, 1.842, 15.04]]}, "run_times": ["melt and quench of 2 cells with the learned potential PET-MAD, 64 runs (166 atoms): 3,038 to 5,411 s each on 4 vCPUs (AMD EPYC).", "r²SCAN relaxation, 128 runs (166 atoms): 117 to 782 s each on 16 vCPUs (AMD EPYC, Intel Xeon).", "HSE06 single point, 4 runs (166 atoms): 373 to 841 s each on 16 vCPUs (AMD EPYC, Intel Xeon)."]}